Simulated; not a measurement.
{"formula": "Cs(O2)4", "space_group": "Immm", "property": "refractive index and optical absorption", "method": {"name": "r²SCAN+rVV10 by independent particles, moved to HSE06's gap, without excitons, local fields, phonons or spin–orbit coupling", "program": "dft", "known_error": "We have no test on magnets, and in our tests on 54 other crystals with direct gaps over 1.2 eV, it missed the refractive index measured below the gap by 3% on average."}, "notes": ["The onsets share the error of HSE06's gap. We have no test on such magnets, and in our tests on 44 magnetic insulators of 3d metals HSE06 missed the measured gap by 0.7 eV on average.", "The remaining notes are on the crystal's structure and ground state.", "Where the moments lie on non-metals, the gap in r²SCAN+rVV10 can be far narrower than a hybrid functional's.", "r²SCAN+rVV10 can choose the wrong magnetic order, or give one to a crystal that really has none."], "caution": "Some of these results are doubtful; see the notes after them.", "values": {"refractive_index_at_long_wavelengths": 2.11, "electronic_permittivity": 4.56, "refractive_index_at_589_nm": 4.17, "refractive_index_at_589_nm_by_polarisation": {"along a": 3.29, "along b": 7.5, "along c": 1.72}, "birefringence_at_long_wavelengths": 0.698, "birefringence_at_589_nm": 5.786, "abbe_number": null, "onset_of_direct_absorption_at_1_per_μm_eV": 1.51, "onset_above_band_gap_eV": 0.1, "onset_of_direct_absorption_at_10_per_μm_eV": 1.79, "direct_absorption_at_589_nm_per_μm": 32, "efficiency_of_an_ideal_solar_cell_0.5_μm_thick_by_direct_absorption_percent": 26.4}, "structure": {"cell": {"a": 6.09, "b": 6.426, "c": 6.89}, "sites": [["Cs", "2a", 0, 0, 0], ["O", "8l", 0, 0.305, 0.4097], ["O", "8m", 0.2728, 0, 0.4114]], "relaxed_in": "r²SCAN+rVV10", "starting_structure": "a guess, made by putting other elements into another crystal's structure, and relaxing or resizing it with learned potentials"}, "ground_state": {"method": "r²SCAN+rVV10", "program": "dft", "energy_above_hull_meV_per_atom": 0, "magnetic_order": "antiferromagnetic"}, "notes_on_the_results": {"notes": ["Every transition is moved up by 0.74 eV, which makes the least direct gap 1.50 eV, as in HSE06. The band gap in HSE06 is 1.41 eV, and without phonons nothing is absorbed between the two.", "The transition across r²SCAN+rVV10's least direct gap is forbidden or nearly so: its Kane energy 2|p|²/m is under 0.01 eV. No transition at that point up to 3.0 eV higher has a mean Kane energy of 1 eV.", "The polarisations' onsets lie close together: their spread, from where one reaches 1 per μm to where all do, is 0.03 eV.", "Up to 9 eV, the mean ε₂, smoothed by 0.1 eV, has peaks of 16 at 2.2 eV, 2.6 at 3.4 eV, 3.5 at 7.3 eV and 4.6 at 7.9 eV.", "Light of 589 nm lies above the direct gap, so the index there is the real part of a complex one, which we haven't tested and which can change fast with the wavelength. The mean index doesn't rise from 656 nm to 486, where it is 2.46 and 0.62, so it has no Abbe number.", "The mean indices, the absorption, its onsets and the efficiency are from n and k averaged over the three principal polarisations, whose permittivities are the eigenvalues of the complex tensor. The electronic permittivity is the mean of those eigenvalues in the static limit, and so needn't be the mean index squared. At 589 nm the three polarisations have indices of 1.71, 3.29 and 7.50, and coefficients 4πk/λ of 0.55, 10 and 86 per μm. Where the polarisations differ much, a real film or powder can be far from their mean, depending on its grains' size and orientation.", "Sunlight (AM1.5G) offers 32.6 mA/cm² above the band gap of 1.41 eV, of which a film 500 nm thick on a mirror, with no reflection at its front, absorbs 25.9 by direct transitions. With only the radiative loss of a perfect absorber with that gap, a film's efficiency would be 26.4%.", "At photon energies where a polarisation has a negative ε₁ and an ε₂ under 0.05, it reflects light and hardly absorbs it, so its k counts as zero in the absorption, the onsets and the efficiency. That holds for a uniform film, and for these smeared lines, which have no far tails. Lines with tails could absorb much of that light, and so could a film of very fine grains, unless all three ε₁ are negative. Counting that k would raise the efficiency from 26.4 to 28.3%.", "In a magnet one shift for all transitions is crude, and those within an ion's own shell, which colour many such crystals, are missing. Its magnetic order, with its orbitals, has less symmetry than the given structure, and so adds to any difference between polarisations. Domains, or warmth, would average that part out. Local fields, which are strong in a molecule or a molecular ion, would lower the index most along its bonds, and can halve the birefringence.", "The order of its spins splits polarisations that the given structure makes alike, so the spread of the onsets is unsure, and the birefringence may owe something to that order.", "The remaining notes are on the crystal's structure and ground state.", "The crystal's relaxation began in space group C2/m with 9 atoms in the primitive cell, and ended within 0.03 Å of the higher symmetry of space group Immm.", "The crystal's strongest bonds, judged by their lengths, formed chains before its relaxation, and now form a three-dimensional network.", "Learned potentials relaxed some other structures of this formula and put them higher, and DFT didn't calculate them, so one may still be lower.", "In its magnetic order, a distortion strains the crystal by up to 0.4% and shifts atoms by up to 0.01 Å, which is averaged out in the structure that is given."]}, "run_times": {"this_property": ["HSE06 single point with band energies (18 atoms, 32 k-points, bands at 8 k-points, spin-polarised): 48 s on 16 vCPUs (Intel Xeon).", "r²SCAN+rVV10 single point with independent-particle optics (18 atoms, 140 k-points, 114 bands, k·p interpolation between the k-points, spin-polarised): 67 s on 16 vCPUs (Intel Xeon).", "r²SCAN+rVV10 single point with independent-particle optics (18 atoms, 140 k-points, 1 k-point for the optics, 24 empty bands, spin-polarised): 72 s on 16 vCPUs (Intel Xeon).", "Together these used 50 vCPU-minutes."]}}